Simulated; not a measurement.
{"formula": "Pd3AuBi6Sb2", "space_group": "R-3", "property": "optical response and colour of a metal", "method": {"name": "r²SCAN+rVV10", "program": "dft", "known_error": "In our tests on 21 metals, its reflectance near 633 nm missed the measured one by 4 percentage points in the median, but by 19 to 28 in copper, TiN and AuAl₂, and in an earlier test by 38 in VN."}, "notes": ["The spectrum is that of independent particles, without local fields or spin–orbit coupling. The free electrons' damping isn't calculated, but taken as 0.1 eV. The transitions between bands are smeared by 0.1 eV, and their lifetimes, which would smooth peaks and dips, are left out.", "A reflectance is a flat surface's at normal incidence, and the colour is that of its mirror reflection in daylight. They and ε are means over polarisations. The film is free-standing and has that mean ε, and the sunlight is AM1.5G. The sphere is far smaller than the wavelength, and a value for a range is a mean over photon energy.", "The lowest plasmon is taken as the first energy at which ε₁ rises through zero with an ε₂ under 2, or under 5 if that zero is sharp. The strongest peak of energy loss can lie far higher. Over 8 eV ε₁ often grazes zero, so the plasmon can be many eV wide, and another zero could have counted. Its energy hasn't been tested against measurement."], "structure": {"cell": {"a": 9.386, "c": 11.961}, "sites": [["Pd", "9d", 0.5, 0, 0.5], ["Au", "3b", 0, 0, 0.5], ["Bi", "18f", 0.0104, 0.2601, 0.6279], ["Sb", "6c", 0, 0, 0.1232]], "relaxed_in": "r²SCAN+rVV10", "starting_structure": "a calculated one, made by putting other elements into a structure from the Materials Project or the Crystallography Open Database and relaxing it with the learned potential PET-OMat"}, "values": {"unscreened_plasma_energy_of_free_electrons_eV": 3.82, "least_unscreened_plasma_energy_over_polarisations_eV": 3.7, "polarisation_of_plasmon_and_onset": "none, as they are those of the mean ε", "lowest_plasmon_eV": 14.66, "interband_onset_eV": null, "reflectance_percent": {"450 nm": 67, "550 nm": 67, "633 nm": 65, "650 nm": 65}, "permittivity_at_633_nm": {"ε1": -8.1, "ε2": 31}, "interband_ε2": {"0.5 eV": 78, "0.75 eV": 60, "1 eV": 66, "1.25 eV": 48, "1.5 eV": 38, "2 eV": 31, "3 eV": 14, "5 eV": 5.1}, "plasmonic_quality_−ε1/ε2_at_633_nm": 0.26, "colour_CIELAB": {"L*": 85, "a*": 0, "b*": 0, "C*": 0}, "sunlight_absorbed_by_an_opaque_piece_percent": 32, "daylight_through_a_10_nm_film_percent": 14, "width_of_hyperbolic_range_eV": 0.0, "absorption_of_a_small_sphere_in_water_um2_per_um3": {"400 to 700 nm": 11, "700 to 1350 nm": 3.3}, "mean_interband_ε2_from_800_to_2500_nm": 56}, "ground_state": {"method": "r²SCAN+rVV10", "program": "dft", "energy_above_hull_meV_per_atom": 26, "magnetic_order": "none"}, "notes_on_the_results": {"notes": ["The free electrons' plasma energy is 3.82 eV (3.7 across c and 4.1 along c). The mean ε₁ first rises through zero at 0.72 eV, but with an ε₂ of 64 that is too damped to count as a plasmon. The lowest zero that is sharp, or has little loss, is the plasmon at 14.66 eV.", "The mean ε₂ of the transitions between bands is already over 1 at 0.3 eV, the lowest energy that is looked at, so no onset is given. A clear window, in which it stays under 1 just above the plasmon, is looked for only where the plasmon lies under 5 eV.", "The absorption of a small sphere of it in water has no strong, clear peak between 0.5 and 5 eV, but rises to 103 μm² per μm³ by 5 eV. The sphere's plasmon needs ε₁ near −3.5 and a small ε₂.", "From 0.68 eV to 0.95 eV, ε₁ is negative for one polarisation and positive for another. But to count as hyperbolic it has to be larger in size than ε₂ in both, and no such range is 0.05 eV wide. Within that stretch it comes nearest at 0.75 eV, where ε is 8.3 + 65i across c and −7.6 + 62i along c."]}, "run_times": {"this_property": ["r²SCAN+rVV10 single point with independent-particle optics (12 atoms, 250 k-points, 199 bands, k·p interpolation between the k-points): 67 s on 16 vCPUs (AMD EPYC)."]}}